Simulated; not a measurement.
{"formula": "MnZr4(PO4)6", "space_group": "R-3", "property": "phonon spectrum", "method": {"name": "harmonic phonons by finite displacements in r²SCAN+U", "program": "The DFT code for the forces and phonopy 4.13 for the interpolation, with our own scripts for the force constants and sums", "known_error": "In our tests of r²SCAN on magnetic insulators, mostly with a U, the highest optical frequency at Γ, without any longitudinal shift, was typically 1% from the measured one and at worst 35% (17 crystals), and the entropy, which lacks the spins' part, up to 22% too low (4)."}, "notes": ["The force constants are from frozen waves at 4 distinct wavevectors, on a superlattice that is at least 17 Å across.", "The LO–TO splitting is from Born charges and ε∞ found by perturbation theory with PBEsol+U, on the crystal as relaxed in PBEsol+U, with a U of 3.9 eV on Mn, so the longitudinal modes and the highest frequency are less sure than the rest.", "The optical frequencies at Γ are without the shift of the longitudinal modes.", "The sums over the modes are given whether or not the crystal survives to each temperature, and leave out anharmonicity, thermal expansion and the spins' part.", "An instability between the calculated wavevectors could be missed, as could a weak one to a uniform strain.", "The Debye temperature is that of a Debye spectrum with the same mean frequency, and can lie far from the usual one, which rests on the sound waves.", "The dispersion's lines are in the reciprocal axes of the conventional cell, and run from Γ up to the wave that doubles the primitive cell. A point with * is interpolated, which is least sure for the lowest branches, and can make a real mode imaginary. At ζ = 0 the longitudinal modes have their shift for that direction. Only the lowest and the highest modes are listed, and … stands for the rest.", "Wavevectors q are in the reciprocal axes of the conventional cell.", "The remaining notes are on the crystal's structure and ground state.", "In our tests on oxides of divalent Mn or Ni, the gap in r²SCAN with a U was mostly too narrow, by up to 1.8 eV.", "r²SCAN+U can choose the wrong magnetic order, or give one to a crystal that really has none."], "caution": "The crystal's structure or ground state is in some doubt; see the notes after the results.", "structure": {"cell": {"a": 8.902, "c": 21.799}, "sites": [["Mn", "3a", 0, 0, 0], ["Zr", "6c", 0, 0, 0.1472], ["Zr", "6c", 0, 0, 0.3667], ["P", "18f", 0.0135, 0.2956, 0.7456], ["O", "18f", 0.0166, 0.1983, 0.6891], ["O", "18f", 0.02, 0.2057, 0.416], ["O", "18f", 0.0181, 0.1999, 0.8039], ["O", "18f", 0.0301, 0.8434, 0.923]], "relaxed_in": "r²SCAN+U (U = 1.7 eV on Mn)", "starting_structure": "a calculated one from the Open Quantum Materials Database"}, "values": {"has_imaginary_modes": false, "highest_frequency_cm-1": 1274, "optical_frequencies_at_gamma_cm-1": [81, 81, 86, 86, 88, 100, 100, 112, 112, 116, 120, 134, 143, 143, 154, 154, 159, 166, 174, 180, 180, 190, 190, 193, 219, 219, 227, 229, 232, 232, 247, 251, 251, 253, 253, 261, 281, 281, 291, 298, 298, 306, 319, 319, 322, 328, 328, 359, 375, 375, 414, 414, 418, 418, 422, 426, 434, 434, 435, 441, 544, 544, 545, 545, 556, 562, 574, 575, 575, 585, 588, 588, 628, 636, 636, 648, 648, 665, 944, 944, 946, 946, 997, 999, 999, 1001, 1001, 1008, 1059, 1059, 1060, 1060, 1062, 1073, 1081, 1089, 1089, 1089, 1089, 1148, 1214, 1251], "highest_longitudinal_frequency_at_gamma_cm-1": 1270, "frequencies_at_zone_boundary_cm-1": {"q = (1/2, 0, 1/2)": [47, 56, 73, 76, 78, 86, 94, 94, 99, 101, 105, 108, 117, 125, 142, 147, 149, 157, 158, 163, 174, 177, 178, 188, 190, 193, 199, 204, 205, 211, 212, 226, 238, 238, 242, 251, 259, 262, 263, 273, 288, 296, 301, 302, 306, 324, 324, 335, 338, 347, 351, 388, 390, 408, 411, 425, 425, 427, 428, 429, 434, 441, 442, 545, 546, 552, 555, 556, 560, 574, 576, 581, 582, 587, 587, 635, 635, 641, 645, 652, 658, 943, 945, 956, 963, 993, 997, 1001, 1002, 1009, 1016, 1056, 1060, 1064, 1065, 1068, 1072, 1083, 1084, 1091, 1092, 1150, 1189, 1240, 1241], "q = (0, 1/2, 1)": [58, 62, 70, 80, 82, 83, 88, 91, 94, 99, 100, 103, 107, 116, 119, 136, 136, 146, 156, 158, 174, 176, 185, 186, 193, 199, 206, 214, 214, 216, 224, 228, 235, 251, 253, 253, 266, 268, 270, 277, 284, 291, 296, 308, 314, 322, 325, 326, 331, 338, 344, 385, 393, 396, 408, 420, 421, 426, 428, 429, 433, 441, 445, 542, 548, 553, 554, 557, 560, 573, 579, 580, 583, 583, 589, 634, 642, 643, 645, 652, 659, 943, 948, 952, 959, 986, 998, 1000, 1003, 1013, 1017, 1057, 1059, 1061, 1067, 1067, 1073, 1086, 1086, 1089, 1090, 1144, 1185, 1226, 1259], "q = (0, 0, 3/2)": [66, 66, 69, 69, 87, 88, 96, 96, 101, 101, 101, 108, 108, 129, 140, 140, 143, 151, 157, 157, 172, 190, 191, 191, 198, 201, 201, 202, 202, 212, 222, 222, 235, 243, 246, 246, 256, 256, 258, 282, 282, 289, 291, 291, 298, 324, 324, 324, 324, 387, 392, 394, 394, 394, 394, 422, 425, 425, 425, 428, 428, 431, 453, 547, 547, 552, 552, 559, 560, 577, 581, 583, 583, 586, 586, 637, 637, 643, 643, 658, 661, 944, 944, 945, 945, 990, 998, 998, 1002, 1002, 1033, 1056, 1056, 1062, 1063, 1063, 1076, 1089, 1089, 1089, 1089, 1154, 1173, 1213, 1274]}, "dispersion_cm-1": {"(ζ, 0, 0)": {"ζ = 0": [0, 0, 0, 81, 81, 86, 88, 88, 100, 102, 112, 112, 116, 120, 134, 143, 143, 154, 158, 159, "…", 1089, 1148, 1201, 1214, 1251], "ζ = 3/4*": [61, 65, 73, 74, 76, 86, 89, 91, 96, 98, 107, 108, 118, 123, 135, "…", 1091, 1144, 1187, 1216, 1266], "ζ = 3/2": [58, 62, 70, 80, 82, 83, 88, 91, 94, 99, 100, 103, 107, 116, 119, "…", 1090, 1144, 1185, 1226, 1259]}, "(ζ, ζ, 0)": {"ζ = 0": [0, 0, 0, 81, 81, 86, 88, 88, 100, 102, 112, 112, 116, 120, 134, 143, 143, 154, 158, 159, "…", 1089, 1148, 1201, 1214, 1251], "ζ = 1/3*": [53, 58, 62, 63, 77, 84, 88, 91, 96, 104, 106, 110, 115, 124, 130, "…", 1092, 1150, 1185, 1232, 1251], "ζ = 1/2": [58, 62, 70, 80, 82, 83, 88, 91, 94, 99, 100, 103, 107, 116, 119, "…", 1090, 1144, 1185, 1226, 1259]}, "(0, 0, ζ)": {"ζ = 0": [0, 0, 0, 81, 81, 86, 86, 88, 100, 100, 112, 112, 116, 121, 134, 143, 143, 154, 154, 159, 167, 174, 180, 180, "…", 1089, 1089, 1100, 1197, 1214, 1270], "ζ = 3/4*": [40, 40, 61, 78, 78, 89, 89, 89, 96, 96, 109, 124, 124, 124, 131, 135, 135, 155, 155, 159, 169, 179, 184, 184, "…", 1090, 1090, 1121, 1197, 1208, 1272], "ζ = 3/2": [66, 66, 69, 69, 87, 89, 96, 96, 101, 101, 101, 108, 108, 129, 140, 140, 143, 151, 157, 157, 172, 190, "…", 1089, 1089, 1154, 1173, 1213, 1274]}}, "density_of_states": {"bin_width_cm-1": 100, "percent_of_modes": [9, 16, 16, 9, 9, 11, 6, 0, 0, 6, 13, 2, 2]}, "mean_frequency_cm-1": 487, "mean_frequency_by_element_cm-1": {"Mn": 138, "Zr": 235, "P": 654, "O": 502}, "debye_temperature_of_the_mean_frequency_K": 934, "widest_gap_cm-1": 278, "branch_groups": [{"branches": 63, "range_cm-1": [0, 453], "kinetic_energy_percent": {"O": 69, "Zr": 18}}, {"branches": 6, "range_cm-1": [541, 562], "kinetic_energy_percent": {"O": 62, "P": 36}}, {"branches": 6, "range_cm-1": [573, 589], "kinetic_energy_percent": {"O": 59, "P": 35}}, {"branches": 6, "range_cm-1": [628, 665], "kinetic_energy_percent": {"O": 66, "P": 30}}, {"branches": 4, "range_cm-1": [943, 973], "kinetic_energy_percent": {"O": 64, "P": 36}}, {"branches": 6, "range_cm-1": [986, 1033], "kinetic_energy_percent": {"O": 68, "P": 31}}, {"branches": 10, "range_cm-1": [1055, 1093], "kinetic_energy_percent": {"O": 78, "P": 22}}, {"branches": 1, "range_cm-1": [1100, 1154], "kinetic_energy_percent": {"O": 68, "P": 32}}, {"branches": 1, "range_cm-1": [1173, 1201], "kinetic_energy_percent": {"O": 68, "P": 32}}, {"branches": 2, "range_cm-1": [1208, 1274], "kinetic_energy_percent": {"O": 66, "P": 34}}], "zero_point_energy_meV_per_atom": 90.6, "vibrational_free_energy_meV_per_atom": {"50 K": 90, "100 K": 89, "200 K": 81, "298 K": 66, "600 K": -10, "1000 K": -163}, "vibrational_entropy_J_per_K_mol_atoms": {"50 K": 1.3, "100 K": 4.6, "200 K": 11.4, "298 K": 17.2, "600 K": 30.6, "1000 K": 42.1}, "isochoric_heat_capacity_J_per_K_mol_atoms": {"50 K": 2.8, "100 K": 7.0, "200 K": 12.8, "298 K": 16.3, "600 K": 21.5, "1000 K": 23.5}, "isochoric_specific_heat_at_298_K_J_per_g_K": 0.578, "mean_on_site_force_constant_N_per_m": {"Mn": 84, "Zr": 410, "P": 1015, "O": 351}, "rms_displacement_along_one_axis_at_298_K_Å": {"Mn": 0.113, "Zr": 0.07, "P": 0.075, "O": 0.11}, "rms_displacement_along_one_axis_at_0_K_Å": {"Mn": 0.053, "Zr": 0.034, "P": 0.04, "O": 0.062}, "rms_displacement_by_axis_at_298_K_Å": {"Mn": {"c": 0.076, "perpendicular to c": 0.127}, "Zr": {"c": 0.068, "perpendicular to c": 0.07}, "P": {"c": 0.082, "perpendicular to c": 0.071}, "O": {"c": 0.111, "perpendicular to c": 0.109}}}, "ground_state": {"method": "r²SCAN+U", "program": "dft", "energy_above_hull_meV_per_atom": 2, "magnetic_order": "ferromagnetic", "kind_of_order_is_decided_in_this_method": false}, "notes_on_the_results": {"notes": ["The zone's boundary is listed only where a wave doubles the cell. The softest mode there has 52% of its kinetic energy on O, 26% on Zr and 17% on P. O moves furthest.", "The forces are those of its calculated ferromagnetic order at 0 K.", "The remaining notes are on the crystal's structure and ground state.", "The magnetic order is undecided, since the lowest states are too close to rank with confidence. The spins lie 8.9 Å or more apart and hardly couple, so they would be paramagnetic at all but the lowest temperatures.", "The gap depends on the order: in r²SCAN+U and on the same k-points, another state, with opposed spins and no net moment, has a gap that is 0.06 eV wider."]}, "run_times": {"this_property": ["r²SCAN+U single point, 164 runs (spin-polarised): from 17 s (35 atoms, 32 k-points) to 87 s (70 atoms, 16 k-points) on 16 vCPUs, summing to 2.3 h.", "PBEsol+U single point (35 atoms, 3×3×3 k-mesh, spin-polarised): 20 s on 4 vCPUs (AMD EPYC).", "PBEsol+U single point (35 atoms, 98 k-points, spin-polarised): 15 s on 16 vCPUs (AMD EPYC).", "PBEsol+U relaxation (35 atoms, 3×3×3 k-mesh, spin-polarised, 6 steps): 17 s on 16 vCPUs (AMD EPYC).", "PBEsol+U single point with band energies, 2 runs (35 atoms, 98 k-points, spin-polarised): 27 s (bands at 14 k-points) and 32 s (bands at 43 k-points) on 16 vCPUs (AMD EPYC).", "PBEsol+U DFPT permittivity and Born charges with their ground state (35 atoms, 3×3×3 k-mesh, further k-points of its own for the field's response, spin-polarised): 52 s on 16 vCPUs (AMD EPYC).", "phonopy, phonon spectrum and thermal properties from given force constants (35 atoms): 9 s on 4 vCPUs (AMD EPYC).", "phonopy, phonon density of states from given force constants (35 atoms): 4 s on 4 vCPUs (AMD EPYC).", "phonopy, phonon dispersion from given force constants (35 atoms): 2 s on 4 vCPUs (AMD EPYC).", "Together these used 37 vCPU-hours."]}}